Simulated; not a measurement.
{"formula": "Cs2AgBiCl6", "space_group": "Fm-3m", "property": "the elastic constants, and the bulk, shear and Young's moduli, in a hybrid", "method": {"name": "small strains in a hybrid, starting from the crystal as relaxed in r²SCAN0", "program": "dft", "run_in": "r²SCAN0", "as_run": ["The DFT code strained the relaxed crystal in r²SCAN0. Its stresses are corrected for a coarse k-mesh by runs of r²SCAN."], "in_general": "The crystal is strained slightly along each independent direction, in the hybrid that relaxed it and its own magnetic order. Each cell's atoms are relaxed on a coarse k-mesh, and r²SCAN's change of stress on a fine one corrects for that, except in a magnetic or correlated insulator, or where a strain nearly closes r²SCAN's gap. The moduli are Hill's means at 0 K. The DFT code relaxes the crystal and each strained cell's atoms, and gives the stresses. Our own scripts combine them and fit the constants."}, "notes": ["The DFT code strained the relaxed crystal in r²SCAN0. Its stresses are corrected for a coarse k-mesh by runs of r²SCAN."], "structure": {"cell": {"a": 10.804}, "sites": [["Cs", "8c", 0.25, 0.25, 0.25], ["Ag", "4a", 0, 0, 0], ["Bi", "4b", 0.5, 0.5, 0.5], ["Cl", "24e", 0.251, 0, 0]], "relaxed_in": "r²SCAN0", "starting_structure": "a measured one from the Crystallography Open Database"}, "values": {"bulk_modulus_in_GPa": 28, "shear_modulus_in_GPa": 10, "Young's_modulus_in_GPa": 28}, "notes_on_the_results": {"notes": ["Elastic constants in GPa (atoms relaxed under strains of about 1%): C₁₁ = 46.0, C₁₂ = 18.7, C₄₄ = 8.6.", "A polycrystal, by Hill's mean: bulk modulus 27.8 GPa, shear modulus 10.4 GPa, Young's modulus 27.7 GPa, Poisson's ratio 0.33.", "Held at the hybrid's lattice and not its own, and with its atoms relaxed, r²SCAN gives a bulk modulus of 28.7 GPa and a shear modulus of 10.6 GPa."]}, "run_times": {"this_calculation": ["r²SCAN relaxation in a fixed cell for the elastic constants, 3 runs (10 atoms, 4×4×4 k-mesh): from 38 s (3 steps) to 94 s (5 steps) on 4 vCPUs (AMD EPYC), summing to 3.7 min.", "r²SCAN0 relaxation in a fixed cell for the elastic constants, 2 runs (10 atoms, 16 k-points, 2 steps): 48 to 49 s each on 16 vCPUs (AMD EPYC).", "r²SCAN single point for the elastic constants, 4 runs (10 atoms): from 9 s (16 k-points) to 12 s (4×4×4 k-mesh) on 4 vCPUs (AMD EPYC), summing to 43 s.", "Together these used 43 vCPU-minutes."]}}